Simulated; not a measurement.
{"formula": "V2NiGa", "space_group": "Immm", "property": "optical response and colour of a metal", "method": {"name": "r²SCAN", "program": "dft", "known_error": "In our tests on 21 metals, its reflectance near 633 nm missed the measured one by 4 percentage points in the median, but by 19 to 28 in copper, TiN and AuAl₂, and in an earlier test by 38 in VN."}, "notes": ["The spectrum is that of independent particles, without local fields or spin–orbit coupling. The free electrons' damping isn't calculated, but taken as 0.1 eV. The transitions between bands are smeared by 0.1 eV, and their lifetimes, which would smooth peaks and dips, are left out.", "A reflectance is a flat surface's at normal incidence, and the colour is that of its mirror reflection in daylight. They and ε are means over polarisations. The film is free-standing and has that mean ε, and the sunlight is AM1.5G. The sphere is far smaller than the wavelength, and a value for a range is a mean over photon energy.", "These are the figures of the magnetic order that is given, and can change much with that order. The plasma energy and colour can be far off if the moments are false.", "The lowest plasmon is taken as the first energy at which ε₁ rises through zero with an ε₂ under 2, or under 5 if that zero is sharp. The strongest peak of energy loss can lie far higher. Over 8 eV ε₁ often grazes zero, so the plasmon can be many eV wide, and another zero could have counted. Its energy hasn't been tested against measurement.", "The remaining notes are on the crystal's structure and ground state.", "r²SCAN can give a metal moments that are too large, or that the real one lacks, and can choose the wrong order."], "structure": {"cell": {"a": 3.273, "b": 3.802, "c": 8.237}, "sites": [["V", "4i", 0, 0, 0.2457], ["Ni", "2b", 0, 0.5, 0.5], ["Ga", "2d", 0.5, 0, 0.5]], "relaxed_in": "r²SCAN", "starting_structure": "a calculated one from the Alexandria database"}, "values": {"unscreened_plasma_energy_of_free_electrons_eV": 3.8, "least_unscreened_plasma_energy_over_polarisations_eV": 2.53, "polarisation_of_plasmon_and_onset": "along b", "lowest_plasmon_eV": 17.23, "interband_onset_eV": null, "reflectance_percent": {"450 nm": 52, "550 nm": 52, "633 nm": 52, "650 nm": 52}, "permittivity_at_633_nm": {"ε1": 2.3, "ε2": 20}, "interband_ε2": {"0.5 eV": 64, "0.75 eV": 62, "1 eV": 34, "1.25 eV": 34, "1.5 eV": 26, "2 eV": 19, "3 eV": 20, "5 eV": 11}, "colour_CIELAB": {"L*": 77, "a*": 0, "b*": -1, "C*": 1}, "sunlight_absorbed_by_an_opaque_piece_percent": 42, "daylight_through_a_10_nm_film_percent": 21, "width_of_hyperbolic_range_eV": 0.0, "absorption_of_a_small_sphere_in_water_um2_per_um3": {"400 to 700 nm": 12, "700 to 1350 nm": 5.0}, "mean_interband_ε2_from_800_to_2500_nm": 43}, "ground_state": {"method": "r²SCAN", "program": "dft", "energy_above_hull_meV_per_atom": 1, "magnetic_order": "antiferromagnetic"}, "notes_on_the_results": {"notes": ["The free electrons' plasma energy is 3.80 eV (3.9 along a, 4.7 along b and 2.5 along c). The plasmon is given for light polarised along b, where the crystal conducts best. That polarisation's ε₁ first rises through zero at 1.00 eV, but with an ε₂ of 37 that is too damped to count as a plasmon. The lowest zero that is sharp, or has little loss, is the plasmon at 17.23 eV.", "For light polarised along b, the ε₂ of the transitions between bands is already over 1 at 0.3 eV, the lowest energy that is looked at, so no onset is given. A clear window, in which it stays under 1 just above the plasmon, is looked for only where the plasmon lies under 5 eV.", "At 633 nm, depending on the polarisation, it reflects 51% along a, 56% along b and 48% along c, a contrast of 7 points by the unrounded values.", "The absorption of a small sphere of it in water has no strong, clear peak between 0.5 and 5 eV, but rises to 49 μm² per μm³ by 5 eV. The sphere's plasmon needs ε₁ near −3.5 and a small ε₂.", "From 3.58 eV to 4.90 eV, ε₁ is negative for one polarisation and positive for another, and that is the widest of several such stretches. But to count as hyperbolic it has to be larger in size than ε₂ in both, and no such range is 0.05 eV wide. Within that stretch it comes nearest at 4.24 eV, where ε is −2.6 + 12i along a, −4.8 + 13i along b and 1.4 + 9.8i along c."]}, "run_times": {"this_property": ["r²SCAN single point with independent-particle optics (8 atoms, 880 k-points, 63 empty bands, spin-polarised): 14 min on 16 vCPUs (AMD EPYC)."]}}